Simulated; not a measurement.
{"formula": "GeSe2", "space_group": "I-42d", "property": "lattice thermal conductivity", "of": {"temperature_K": 600}, "method": {"name": "the phonons' Boltzmann equation with three-phonon, four-phonon and isotope scattering, and wave-like tunnelling between branches, on forces from r²SCAN+rVV10", "program": "The DFT code, phono3py 4.13 and FourPhonon 1.3, with our own scripts for the force constants", "known_error": "In our test of r²SCAN near 300 K on 44 crystals that are bonded in three dimensions, it lay typically 13% above single crystals' measured values and 50% above polycrystals', and one in ten was off by a factor of 2."}, "notes": ["The conductivity is a mean over directions, for the perfect lattice as it is at 0 K, whether or not that survives to this temperature.", "The force constants were fitted to the forces in 156 randomly displaced supercells, with Born charges found by perturbation theory with r²SCAN.", "The strongest bonds set the cubic forces' share, which says little of a loosely held atom.", "The carriers' medians are weighted by the heat that each mode carries, and that of the free path needn't be the product of the other two. These medians follow whichever modes still carry the heat, so more scattering can raise them.", "Branches are counted from the lowest at each wavevector.", "The phonons' mesh has 2,366 wavevectors, and a listed mode's share of the heat is that of all its equivalent wavevectors together. The modes nearest Γ also stand for the longer waves that the mesh misses, so their shares, and those of the lowest frequencies, depend on the mesh. The four-phonon rates are sampled at random, so the lifetime and share of a mode that is scattered mostly that way can be far off.", "Tunnelling between branches is in the conductivity, and is left out of the shares of the heat and of the medians. Tunnelling isn't calculated again for any figure in grains, with one isotope or without four-phonon scattering.", "The grains' walls are taken to scatter every phonon.", "Wavevectors q are in the reciprocal axes of the conventional cell.", "The remaining notes are on the crystal's structure and ground state.", "The gap in r²SCAN+rVV10 is typically 20 to 30% too narrow, by our tests."], "values": {"conductivity_W_per_m_K": 1.7, "conductivity_by_axis_W_per_m_K": {"a": 1.4, "b": 1.4, "c": 2.2}, "isotopically_pure_conductivity_W_per_m_K": 1.7, "conductivity_in_100_nm_grains_W_per_m_K": 1.4, "lattice_thermal_diffusivity_mm2_per_s": 1.1, "isochoric_heat_capacity_MJ_per_m3_K": 1.51, "heat_carriers": {"median_free_path_nm": 13, "median_speed_km_per_s": 1.6, "median_lifetime_ps": 7.6, "percent_of_heat_capacity_that_carries_half_the_heat": 2.6}, "frequency_below_which_heat_is_carried_cm-1": {"50%": 39, "90%": 102}, "percent_of_heat_by_frequency_cm-1": {"0 to 20": 19, "20 to 40": 34, "40 to 60": 21, "60 to 80": 10, "80 to 100": 7, "100 to 120": 4, "120 to 140": 3, "over 140": 4}, "percent_of_heat_by_branch": {"1": 32, "2": 21, "3": 20, "4": 3, "5": 5, "6": 5, "7 to 18": 14}, "modes_that_carry_the_most_heat": [{"branch": 3, "at": "q = (0, 0, 1/7)", "equivalent_wavevectors": 2, "frequency_cm-1": 15, "speed_km_per_s": 3.0, "lifetime_ps": 94, "percent_of_heat": 2.3}, {"branch": 3, "at": "q = (1/13, 0, 1/7)", "equivalent_wavevectors": 8, "frequency_cm-1": 24, "speed_km_per_s": 3.5, "lifetime_ps": 16, "percent_of_heat": 1.7}, {"branch": 3, "at": "q = (1/13, 0, 0)", "equivalent_wavevectors": 4, "frequency_cm-1": 14, "speed_km_per_s": 3.0, "lifetime_ps": 34, "percent_of_heat": 1.4}, {"branch": 1, "at": "q = (2/13, 1/13, 1/7)", "equivalent_wavevectors": 16, "frequency_cm-1": 17, "speed_km_per_s": 2.2, "lifetime_ps": 21, "percent_of_heat": 1.3}, {"branch": 2, "at": "q = (1/13, 0, 0)", "equivalent_wavevectors": 4, "frequency_cm-1": 11, "speed_km_per_s": 2.4, "lifetime_ps": 47, "percent_of_heat": 1.2}, {"branch": 1, "at": "q = (1/13, 0, 0)", "equivalent_wavevectors": 4, "frequency_cm-1": 6, "speed_km_per_s": 1.5, "lifetime_ps": 110, "percent_of_heat": 1.1}, {"branch": 1, "at": "q = (1/13, 0, 2/7)", "equivalent_wavevectors": 8, "frequency_cm-1": 19, "speed_km_per_s": 2.5, "lifetime_ps": 27, "percent_of_heat": 1.1}, {"branch": 1, "at": "q = (1/13, 0, 1/7)", "equivalent_wavevectors": 8, "frequency_cm-1": 9, "speed_km_per_s": 1.4, "lifetime_ps": 66, "percent_of_heat": 1.1}], "heat_capacity_weighted_anharmonic_linewidth_percent_of_frequency": 2.2, "cubic_forces_at_classical_thermal_displacements_percent_of_harmonic": 24, "four_phonon_percent_of_heat_carrying_phonons_scattering": 20, "tunnelling_percent_of_conductivity": 6}, "structure": {"cell": {"a": 5.798, "c": 9.629}, "sites": [["Ge", "4a", 0, 0, 0], ["Se", "8d", 0.2474, 0.25, 0.125]], "relaxed_in": "r²SCAN+rVV10", "starting_structure": "a calculated one from the Materials Project"}, "ground_state": {"method": "r²SCAN+rVV10", "program": "dft", "energy_above_hull_meV_per_atom": 0, "magnetic_order": "none"}, "notes_on_the_results": {"notes": ["The conductivity would be 29% higher without four-phonon scattering, and 1% higher in the relaxation-time approximation.", "Our own correction for the longest sound waves, which phono3py's mesh samples poorly, gives 6% of the conductivity.", "A separate calculation of its harmonic spectrum, by frozen waves, found no imaginary mode at its own wavevectors."]}, "run_times": {"this_property": ["Drawing of randomly displaced supercells: 1 s on 4 vCPUs (AMD EPYC).", "r²SCAN+rVV10 single point, 70 runs: from 12 s (30 atoms, 2×2×2 k-mesh) to 41 s (30 atoms, 16 k-points) on 16 vCPUs, summing to 34 min.", "r²SCAN+rVV10 single point, 90 runs: from 21 s (18 atoms, 12 k-points) to 1.8 min (30 atoms, 6 k-points) on 4 vCPUs, summing to 67 min.", "r²SCAN DFPT permittivity and Born charges with their ground state (6 atoms, 5×5×5 k-mesh, 6×6×6 k-mesh for the field's response in a reduced basis): 7.8 min on 4 vCPUs (Intel Xeon).", "phono3py and FourPhonon, phonon Boltzmann transport with three-phonon scattering and randomly sampled four-phonon processes, after a fit of force constants to given forces (6 atoms, 2,366 three-phonon q-points): 2.1 min on 16 vCPUs (AMD EPYC).", "Together these used 15 vCPU-hours."]}}